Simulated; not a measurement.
{"formula": "Hf2Nb2Zn", "space_group": "I4/mmm", "property": "Bader charges", "method": {"name": "r²SCAN, with Bader's analysis of the density", "program": "our DFT code", "known_error": "In our tests on over 100 crystals, our DFT code's and VASP's mean charges of an element differed by 0.01 e in the median, and by about 0.3 e at most, in perchlorates, where our DFT code's match a calculation with all the electrons."}, "notes": ["A Bader charge is not an oxidation state: in a salt it's usually smaller, and in an alloy it also counts how the atoms share the space.", "Our own script averages the atoms' charges, and gives any maximum of the density on a bond between two like atoms of a non-metal or metalloid to those atoms.", "Electrons between the atoms, as in an electride, count as an atom's unless the density has a maximum there.", "The values leave out spin–orbit coupling."], "structure": {"cell": {"a": 3.358, "c": 16.661}, "sites": [["Hf", "4e", 0, 0, 0.4005], ["Nb", "4e", 0, 0, 0.2055], ["Zn", "2a", 0, 0, 0]], "relaxed_in": "r²SCAN", "starting_structure": "a calculated one from the Alexandria database"}, "values": {"mean_charges_e": {"Hf": 0.88, "Nb": -0.33, "Zn": -1.1}, "mean_basin_volumes_Å3": {"Hf": 17.3, "Nb": 19.6, "Zn": 19.9}}, "ground_state": {"method": "r²SCAN", "program": "our DFT code", "energy_above_hull_meV_per_atom": 10, "magnetic_order": "none"}, "run_times": {"this_property": ["Our DFT code, r²SCAN single point with Bader charges (5 atoms, 1,125 k-points): 23 s on 4 vCPUs (AMD EPYC)."]}}